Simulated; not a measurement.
{"formula": "RaPtPoO6", "space_group": "P312", "property": "spin–orbit splittings at the band edges", "method": {"name": "r²SCAN with spin–orbit coupling", "program": "dft", "known_error": "In our tests on 11 semiconductors with no atom heavier than tellurium, r²SCAN's split-off energies were typically 5% under the measured ones (in Carrier and Wei, arXiv:cond-mat/0403409), while its gaps are usually too narrow, and its spin splittings have had only one test against measurement (Sakano et al., arXiv:1205.3005)."}, "notes": ["The bands, and so the gap, were made self-consistent with spin–orbit coupling, with no atom moved.", "The ground state's gap with the coupling is from another run, whose band edges were sought in another way.", "Coordinates of k are in the reciprocal axes of the conventional cell.", "The remaining notes are on the crystal's structure and ground state.", "Nearly all the compounds of Po and Ra from which the hull is built are copies of like elements' compounds, so a missing competing phase is likelier than usual.", "In our tests on compounds of Rh, Ir, Pd, Pt or Au with oxygen or a halogen, the gap in r²SCAN was typically 30 to 50% narrower than HSE06's, which may itself be too wide."], "caution": "Some of these results are doubtful; see the notes after them.", "values": {"r²SCAN_gap_without_the_coupling_eV": 1.28, "r²SCAN_gap_with_the_coupling_eV": 1.18, "valence_top_at": "near k = (0.67, −0.33, 0.36)", "conduction_bottom_at": "near k = (0.02, 0, 0)", "valence_spin_splitting_meV": 250, "conduction_spin_splitting_meV": 9, "conduction_spin_splitting_coefficient_α_eV_Å": 0.17}, "structure": {"cell": {"a": 5.417, "c": 6.004}, "sites": [["Ra", "1a", 0, 0, 0], ["Pt", "1d", "1/3", "2/3", 0.5], ["Po", "1f", "2/3", "1/3", 0.5], ["O", "6l", 0.0129, 0.3781, 0.6868]], "relaxed_in": "r²SCAN", "starting_structure": "a guess, made by putting other elements into another crystal's structure, with its cell estimated from like compounds, by learned potentials and a fit to DFT's volumes"}, "ground_state": {"method": "r²SCAN", "program": "dft", "energy_above_hull_meV_per_atom": 0, "magnetic_order": "none"}, "notes_on_the_results": {"notes": ["r²SCAN's gap with the coupling, 1.18 eV, is well under HSE06's with spin–orbit coupling, 2.11, which can make the spin splittings many times too large.", "Without the coupling, neither edge is a threefold level that lies clear of the other bands, so no split-off energy is given.", "Spins at the valence edge: the band's two branches lie 245 meV apart, with their spins along [0 0 1]. The edge is a valley away from the k-points at which time reversal makes them meet, so it has no linear coefficient. Of such points the band comes nearest to the edge at M, 77 meV lower, near which its branches part by 2αk, with α of 0.19 eV Å roughly along [0 1 0] and 0.10 across it.", "Spins at the conduction edge: the band's two branches lie 9.4 meV apart. The edge lies 0.028 Å⁻¹ from Γ, where time reversal makes them meet, and 2.4 meV lower than the band there. Near Γ they part by 2αk, with a linear coefficient α of 0.17 eV Å across [0 0 1] and next to nothing along it. The spins point towards the point or away from it, in a radial pattern, one way where k lies along [0 0 1] and the other way where it lies across that. Their component along any one axis makes up at most 49% of their squared length, with each direction of k weighted by its splitting squared. Rashba's pattern makes up 0% of the spins' squared length, with the same weights."]}, "run_times": {"this_property": ["r²SCAN+SOC single point with band energies (9 atoms, 81 k-points, with a search for the band edges over many further k-points): 2.0 min on 16 vCPUs (Intel Xeon)."]}}